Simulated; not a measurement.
{"formula": "Cu2ZnSnSeS3", "space_group": "P1", "property": "piezoelectric response", "method": {"name": "r²SCAN, from the Berry phases and stresses of strained cells, the Born charges and the vibrations at Γ, at 0 K", "program": "dft", "known_error": "In our tests of r²SCAN on three crystals like wurtzite, d₃₃ was 2 to 20% from the measured one, and a soft crystal's coefficients, or those whose electrons' and atoms' parts largely cancel, can be much further off."}, "notes": ["The coefficients are the independent ones of one domain, in Voigt's notation, with x along a and y in the plane of a and b. e is for a held strain, and d for a free crystal.", "The values leave out spin–orbit coupling.", "The remaining notes are on the crystal's structure and ground state.", "r²SCAN puts Cu's and Ag's filled d levels too high, so such a compound's gap is typically 0.6 to 1.1 eV too narrow, and can close."], "caution": "Some of these results are doubtful; see the notes after them.", "structure": {"cell": {"a": 5.484, "b": 5.479, "c": 6.722, "alpha": 114.16, "beta": 114.22, "gamma": 89.84}, "sites": [["Cu", "1a", 0, 0, 0], ["Cu", "1a", 0.2061, 0.736, 0.4715], ["Zn", "1a", 0.4732, 0.5179, 0.9916], ["Sn", "1a", 0.7311, 0.2601, 0.4845], ["Se", "1a", 0.5979, 0.1151, 0.7468], ["S", "1a", 0.1143, 0.6496, 0.7428], ["S", "1a", 0.3364, 0.3847, 0.2277], ["S", "1a", 0.8604, 0.8702, 0.2272]], "relaxed_in": "r²SCAN", "starting_structure": "a calculated one from the Materials Project"}, "values": {"largest_longitudinal_e_C_per_m2": 0.2, "largest_longitudinal_d_pC_per_N": 2.3, "largest_shear_d_pC_per_N": 4.2, "size_of_hydrostatic_d_pC_per_N": 0.5, "largest_longitudinal_g_mV_m_per_N": 20.3, "largest_thickness_coupling_k2_percent": 0.3, "largest_shear_thickness_coupling_k2_percent": 0.5, "largest_clamped_film_e31f_C_per_m2": 0.18, "largest_harvesting_figure_GPa": 0.3, "e_C_per_m2": {"e11": 0.0, "e12": -0.01, "e13": 0.01, "e14": 0.11, "e15": -0.04, "e16": -0.03, "e21": -0.06, "e22": -0.02, "e23": -0.03, "e24": 0.05, "e25": 0.14, "e26": -0.01, "e31": -0.04, "e32": 0.01, "e33": -0.01, "e34": 0.0, "e35": 0.0, "e36": 0.16}, "d_pC_per_N": {"d11": 0.1, "d12": -0.2, "d13": 0.1, "d14": 2.6, "d15": -0.9, "d16": -0.9, "d21": -0.7, "d22": 0.2, "d23": 0.0, "d24": 1.2, "d25": 3.1, "d26": -0.3, "d31": -0.8, "d32": 0.6, "d33": 0.0, "d34": 0.0, "d35": 0.0, "d36": 3.9}}, "ground_state": {"method": "r²SCAN", "program": "dft", "energy_above_hull_meV_per_atom": 13, "magnetic_order": "none"}, "notes_on_the_results": {"notes": ["Elastic constants, with the atoms free and no field: C₁₁ = 97.8, C₁₂ = 61.0, C₁₃ = 61.4, C₂₂ = 98.0, C₂₃ = 61.3, C₃₃ = 99.3, C₄₄ = 42.8, C₅₅ = 43.5 and C₆₆ = 42.5 GPa, among others.", "The longitudinal e is largest in size along (x, y, z) = (−0.53, −0.67, 0.52), at +0.20 C/m². Of that, −0.60 comes from the electrons with the atoms held, and +0.80 from the atoms' shifts, to which the vibration at 223 cm⁻¹ (57% Se and 32% Sn, by kinetic energy) gives +0.45.", "A plate's most nearly longitudinal thickness vibration has a coupling k² of up to 0.3%, with the plate's normal along (x, y, z) = (−0.51, −0.70, 0.50). Along it, the static permittivity with the cell held is 12.6, and the stiffness against stretching is 129 GPa. A shear thickness vibration's k² is up to 0.5%, with the normal along (x, y, z) = (−0.75, −0.11, 0.65). Its motion is along (x, y, z) = (−0.09, 0.99, 0.11), with an e of 0.16 C/m² in size and a stiffness at zero field of 40.9 GPa. The static permittivity along that normal is 12.7.", "In a film that its substrate holds in the plane, the transverse coefficient e₃₁,f, which is the charge on its faces for a stretch in the plane, is up to 0.18 C/m² in size, with the film's normal along (x, y, z) = (−0.14, 0.99, 0.08). With that normal, e₃₁,f is −0.18 C/m² for a stretch along (x, y, z) = (0.72, 0.16, −0.67), against +0.10 for one across that. Of the −0.18, +0.50 comes from the electrons with the atoms held, and −0.68 from the atoms' shifts. The harvesting figure e₃₁,f²/ε is up to 0.3 GPa, with the normal along (x, y, z) = (−0.14, 0.99, 0.08), where the film's relative permittivity is 12.6.", "In size, the largest longitudinal d is 2.3 pC/N, along (x, y, z) = (−0.53, −0.66, 0.53). The largest voltage coefficient g of a plate with electrodes on its faces, which is d over the free crystal's permittivity, both along its normal, is 20.3 mV m/N, along (x, y, z) = (−0.53, −0.67, 0.52). The largest shear coefficient of any cut is 4.2 pC/N in size, with the field along (x, y, z) = (−0.06, 0.00, 1.00), and the shear in the plane normal to the field. The hydrostatic coefficient, which is the polarisation that an equal pressure on all sides gives, is 0.5 pC/N in size.", "The electrons' and the atoms' parts largely cancel, so e and the figures that follow from it are rough."]}, "run_times": {"this_property": ["r²SCAN DFPT Γ-point phonons, permittivity and Born charges with their ground state (8 atoms, 294 k-points, further k-points of its own for the field's response): 4.9 min on 16 vCPUs (AMD EPYC).", "r²SCAN single point with Berry-phase polarisation, 13 runs (8 atoms, 567 k-points): 48 to 69 s each on 16 vCPUs (AMD EPYC), summing to 12 min.", "Together these used 4.6 vCPU-hours."]}}